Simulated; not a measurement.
{"formula": "CuTi2O2(PO4)2", "space_group": "P2_1/c", "property": "magnetic ground state among collinear orders", "method": {"name": "r²SCAN", "program": "dft", "known_error": "On insulators without a U in our tests, it told rightly whether a magnet has a net moment or is an antiferromagnet in 124 of 135, missed measured ordered moments by 0.4 μB on average, and gave an order to 9 of 22 that really have none. Its competing phases and elements may have used any of our builds. Put on one zero, their energies agreed within 0.13 meV per atom in nine of ten, but about one magnetic run in fifty ended in another state."}, "notes": ["The moments are spins alone, and a site's is that within a sphere whose radius is about 0.4 of its atom's shortest bond.", "A label such as O1 counts that element's sites, in the structure's order.", "A crystal with this formula and space group has been made, but this one began from another, predicted structure, and needn't have the same arrangement of atoms."], "caution": "Some of these results are doubtful; see the notes after them.", "structure": {"cell": {"a": 7.257, "b": 7.068, "c": 7.476, "beta": 117.89}, "sites": [["Cu", "2a", 0, 0, 0], ["Ti", "4e", 0.2628, 0.2205, 0.7969], ["P", "4e", 0.251, 0.6328, 0.002], ["O", "4e", 0.0577, 0.7374, 0.3976], ["O", "4e", 0.2246, 0.1534, 0.002], ["O", "4e", 0.2418, 0.5201, 0.1726], ["O", "4e", 0.2502, 0.4994, 0.8405], ["O", "4e", 0.4432, 0.7398, 0.5895]], "relaxed_in": "r²SCAN", "starting_structure": "a calculated one from the Open Quantum Materials Database"}, "values": {"magnetic_order": "antiferromagnetic", "kind_of_order_is_decided_in_this_method": false, "net_moment_μB_per_formula_unit": 0.0, "site_moments_μB": {"Cu": [0.69, -0.69], "O1": [0.05, -0.05], "O2": [0.06, -0.06]}, "list_of_orders": [{"order": "the ground state's order (spins opposed in all of the Cu–Cu pairs at 5.14 Å, none at 7.07 Å and none at 7.26 Å)", "energy_meV_per_magnetic_atom": -0.4}, {"order": "spins opposed in all of the Cu–Cu pairs at 5.14 Å, none at 7.07 Å and all at 7.26 Å", "energy_meV_per_magnetic_atom": -0.4}, {"order": "spins opposed in half of the Cu–Cu pairs at 5.14 Å, all at 7.07 Å and none at 7.26 Å", "energy_meV_per_magnetic_atom": -0.2}, {"order": "spins opposed in half of the Cu–Cu pairs at 5.14 Å, none at 7.07 Å and none at 7.26 Å", "energy_meV_per_magnetic_atom": -0.2}, {"order": "parallel spins", "energy_meV_per_magnetic_atom": 0}]}, "ground_state": {"method": "r²SCAN", "program": "dft", "energy_above_hull_meV_per_atom": 0}, "notes_on_the_results": {"notes": ["By their coarse meshes of k-points, the list's energies can be several meV off.", "The lowest orders that were compared lie within 1 meV per magnetic atom of each other, so in this method the crystal would order only below about 10 K, if at all, unless other pairs of spins couple more strongly.", "The magnetic order is undecided, since the lowest states are too close to rank with confidence. One of them has a net moment of 1.0 μB per formula unit, and the values are for another. Spins are opposed in all of the Cu–Cu pairs at 5.14 Å and in none at 7.07 Å. The spins form alternating (010) layers, 3.5 Å apart.", "This is the lowest state found from 11 collinear starts. The list's distances and energies, per Cu, are from rougher runs with fewer k-points, on the structure relaxed from parallel spins. With the full k-points, and relaxed only where that promised a gain, this state lies 0.4 meV per Cu below parallel spins. Relaxing this order promised next to no gain, so its structure is the one to which the parallel start relaxed. The gap depends on the order: in r²SCAN and on the same k-points, another state, with a net moment of 1.0 μB per formula unit, has a gap that is 0.08 eV narrower. The list leaves out further states, from −0.2 up.", "Without a U, the gap in r²SCAN of a compound with moments on an open d shell can be several times too narrow."]}}